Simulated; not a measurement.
{"material": "amorphous SiO₂/largely crystalline HfO₂ with an oxide layer of 75% Al and 25% Nb", "family": "dipole layers between amorphous silica and largely crystalline hafnia", "design": {"dopant": "Nb", "codopant": "Al", "share": 75}, "added_cations_1e14_per_cm2": {"Al": 5.44, "Nb": 1.81}, "method": "Learned potentials made this structure. NEP89 quenched the two films, and PET-MAD relaxed them, and then, with every mass set to 25 u, melted the middle of the stack at 5000 K, held it at 3200 K for 4.5 ps, cooled it to 1400 K in 9 ps and then to 100 K, and relaxed it. r²SCAN at 500 eV (PAW, Γ point, dipole correction) then relaxed it for up to 12 steps, towards 0.12 eV/Å. Atoms tagged 0 stayed where the potentials put them, and those tagged 2 moved as one body. The undoped stacks' and crystalline oxides' values were calculated beforehand in the DFT code, with the same PAW files. A threshold shift is the vacuum step of a blank, which is the same stack with a layer of HfO₂, less this stack's.", "check_against_measurements": "This method missed its check: for six elements, differences between mean shifts were 0.32 V off, where 0.25 was allowed and predicting no change gives 0.44. That supports a large change's direction, and not its size. The other quantities are unchecked. Measured with Al alone, in other stacks: +40 mV for each 10¹⁴/cm² (Suarez-Segovia et al., IEEE Electron Device Letters), and +0.12 V for 0.56 nm of its oxide (Zheng et al., IEEE Transactions on Electron Devices, 2022). No measured shift was compared for Nb.", "limits": "There is no silicon channel, gate metal or fixed charge, and the layer was put at the interface by hand. The potentials have no explicit long-range electrostatics. PET-MAD's energies favour large dipoles more than r²SCAN's do, so it probably exaggerates differences between layers. The slab's free faces can set its gap. The melt's height is fixed by an assumed volume for each oxide, which the added thickness mostly repeats.", "note": "This is one small glass. Its step scatters from glass to glass by 0.6 to 1.2 V, depending on the layer, so only the mean of many is a prediction. A state's shares are as the DFT code divides it among the atoms, and another division would give other shares.", "zero_of_the_shifts": "The blank only adds HfO₂ to HfO₂, which should shift nothing, yet its vacuum step lies 0.26 ± 0.05 V from that of the stack with no layer, for an unknown cause. So the zero of these shifts is unsure by about that much, and those from the blank were mostly more negative than the measured ones.", "threshold_shift_of_all_cells_V": {"mean": 0.291, "standard_error": 0.074, "cells": 128, "mean_from_the_stack_with_no_layer": 0.556}, "r2SCAN": {"vacuum_step_hafnia_less_silica_eV": -2.393, "slab_gap_eV": 3.106, "highest_filled_state_shares": {"O": 0.95, "Si": 0.03, "Hf": 0.0, "Al": 0.01, "Nb": 0.0}, "lowest_empty_state_shares": {"O": 0.31, "Si": 0.0, "Hf": 0.05, "Al": 0.0, "Nb": 0.64}, "threshold_shift_V": 1.338, "largest_force_left_eV_per_angstrom": 0.082, "dopants": {"Al": {"effective_coordination_number": 4.19, "oxygen_bond_angstrom": 1.782, "share_of_its_oxygens_on_Si": 0.41, "share_of_its_oxygens_on_Hf": 0.64}, "Nb": {"effective_coordination_number": 5.13, "oxygen_bond_angstrom": 1.973, "share_of_its_oxygens_on_Si": 0.0, "share_of_its_oxygens_on_Hf": 1.0}}, "Si_O_Si_bridges": 43, "oxygens_on_one_Si": 10, "O_O_bonds": 0}, "structure_from_the_learned_potentials": {"cell_angstrom": [10.5, 10.5, 29.0], "elements": "O Si O O O Si Si Si Si O O Si O O Si O O Si O O O Si O O O O O Si Si Si O O O O O Si O Si O Si O O O Si Si O O O Si Si O O Si O Si O O O O O O Si O O Si O O O O O O Si Hf O O Hf O Hf O Hf O O Hf O Hf O O O O O Hf Hf Hf O O Hf O O O Hf O Hf O Hf O O O O Hf Hf Hf Hf O Hf O O O Hf O O O O O Hf O Hf O O O O Hf O O O O Hf O O O O O Hf O O O Al O O O Al O O O O O Al O Nb O Al O O Al O Al Nb", "tags": "0001011010000111101011011110001101000101110000011001111010000110010101112222112111222211111122212211222211112211122221122121221111122111212222111111111111111111111111", "positions_angstrom": [[9.705, 2.914, 5.438], [5.353, 4.503, 6.849], [2.316, 9.972, 5.963], [5.966, 3.735, 10.805], [0.91, 6.389, 7.779], [8.694, 5.903, 12.356], [5.626, 0.133, 11.801], [0.956, 6.766, 6.18], [1.435, 8.554, 11.031], [6.154, 0.969, 8.045], [7.594, 1.298, 5.877], [10.492, 2.656, 8.589], [0.578, 3.699, 7.493], [7.869, 8.721, 10.38], [4.647, 2.712, 10.957], [1.957, 7.384, 10.129], [1.81, 10.013, 10.421], [9.18, 1.547, 6.215], [5.259, 10.129, 10.294], [6.654, 5.392, 6.47], [3.424, 3.57, 11.438], [1.666, 9.036, 14.001], [1.204, 1.643, 8.967], [9.09, 9.607, 12.807], [7.2, 6.103, 12.982], [4.876, 1.564, 12.077], [8.852, 4.304, 12.158], [7.882, 5.614, 7.475], [3.874, 9.891, 6.5], [2.011, 6.292, 8.965], [9.752, 6.408, 13.459], [6.342, 6.333, 10.042], [5.508, 2.968, 6.332], [0.92, 3.804, 11.956], [10.183, 0.298, 5.866], [0.75, 9.684, 6.429], [4.953, 0.424, 5.797], [7.739, 7.199, 9.819], [9.308, 1.839, 7.814], [2.195, 4.588, 11.352], [9.761, 0.086, 10.153], [2.52, 5.856, 12.247], [0.666, 5.363, 5.357], [6.073, 1.426, 6.479], [3.725, 6.947, 6.662], [9.153, 5.271, 6.631], [5.13, 4.514, 8.47], [1.984, 4.89, 9.75], [9.95, 3.289, 11.543], [10.303, 4.247, 6.172], [4.221, 5.457, 6.205], [9.886, 3.305, 9.919], [0.726, 0.133, 9.393], [7.174, 0.501, 11.858], [6.292, 4.764, 9.574], [3.804, 10.355, 8.064], [9.582, 1.903, 12.212], [2.442, 7.147, 5.726], [4.506, 8.368, 6.425], [0.769, 9.697, 8.062], [0.193, 8.203, 5.963], [4.52, 8.9, 14.237], [5.14, 9.545, 12.905], [7.91, 7.113, 8.126], [4.909, 0.551, 9.014], [2.029, 8.593, 12.528], [7.689, 4.542, 8.697], [4.349, 1.97, 9.561], [3.37, 6.848, 8.258], [3.079, 9.713, 14.583], [8.776, 6.404, 10.801], [9.153, 9.425, 11.18], [0.952, 6.58, 23.205], [0.943, 2.578, 21.637], [0.951, 5.103, 21.821], [4.449, 1.326, 23.217], [8.212, 3.46, 17.808], [1.148, 7.827, 19.503], [2.701, 5.429, 23.637], [8.134, 2.323, 19.5], [1.736, 5.326, 14.799], [0.83, 3.685, 17.941], [6.199, 3.989, 22.111], [6.201, 0.178, 23.643], [0.948, 1.323, 23.217], [7.947, 10.356, 21.823], [8.439, 0.916, 14.596], [2.59, 3.647, 20.052], [2.841, 9.106, 20.05], [10.463, 6.212, 19.274], [6.301, 4.624, 13.904], [6.204, 4.872, 17.767], [7.95, 6.579, 23.208], [4.446, 7.827, 21.629], [0.949, 10.358, 21.815], [2.106, 0.729, 15.821], [2.698, 2.62, 23.591], [7.945, 2.579, 21.631], [7.139, 2.822, 13.737], [9.877, 10.232, 17.887], [6.202, 7.869, 23.585], [7.949, 1.328, 23.215], [4.45, 10.354, 21.828], [2.699, 3.987, 22.115], [9.535, 8.778, 19.539], [9.393, 9.482, 16.183], [6.923, 4.43, 15.799], [2.372, 2.493, 15.205], [6.199, 9.241, 22.113], [9.698, 9.244, 22.101], [5.993, 0.083, 17.542], [1.046, 3.749, 15.871], [5.481, 9.151, 15.533], [4.45, 6.574, 23.212], [2.693, 7.872, 23.582], [9.692, 2.623, 23.593], [7.945, 7.829, 21.622], [4.374, 2.617, 19.472], [8.081, 6.064, 18.187], [9.7, 5.434, 23.635], [4.449, 5.103, 21.822], [4.43, 4.664, 13.995], [9.7, 7.874, 23.572], [4.396, 7.504, 19.616], [4.446, 2.575, 21.632], [2.698, 9.24, 22.107], [10.077, 1.281, 19.566], [7.924, 0.612, 18.391], [6.378, 1.587, 16.448], [6.14, 8.883, 20.078], [7.624, 7.779, 19.376], [9.701, 0.179, 23.633], [6.2, 5.428, 23.636], [5.312, 6.281, 16.771], [5.152, 0.845, 19.13], [7.912, 2.596, 15.676], [2.695, 0.177, 23.636], [6.965, 8.612, 17.632], [7.949, 5.106, 21.82], [0.952, 7.828, 21.618], [6.196, 2.62, 23.586], [9.698, 3.991, 22.116], [6.326, 3.416, 19.879], [4.605, 3.749, 17.921], [10.359, 8.339, 11.075], [3.003, 10.079, 18.516], [10.29, 5.649, 16.438], [4.362, 8.727, 17.987], [5.99, 6.321, 19.41], [3.203, 5.864, 13.833], [0.76, 10.37, 14.326], [1.06, 7.92, 14.939], [2.468, 1.253, 19.251], [9.813, 3.215, 15.327], [2.676, 6.622, 19.275], [5.516, 7.947, 16.797], [1.311, 9.312, 18.101], [1.069, 2.493, 19.469], [3.6, 0.409, 17.05], [0.292, 6.392, 14.822], [4.04, 7.383, 14.187], [9.668, 3.76, 19.929], [8.086, 1.48, 12.944], [0.585, 1.148, 17.03], [9.473, 10.029, 14.493], [9.664, 5.051, 18.143]]}, "structure_after_r2SCAN": {"cell_angstrom": [10.5, 10.5, 29.0], "elements": "O Si O O O Si Si Si Si O O Si O O Si O O Si O O O Si O O O O O Si Si Si O O O O O Si O Si O Si O O O Si Si O O O Si Si O O Si O Si O O O O O O Si O O Si O O O O O O Si Hf O O Hf O Hf O Hf O O Hf O Hf O O O O O Hf Hf Hf O O Hf O O O Hf O Hf O Hf O O O O Hf Hf Hf Hf O Hf O O O Hf O O O O O Hf O Hf O O O O Hf O O O O Hf O O O O O Hf O O O Al O O O Al O O O O O Al O Nb O Al O O Al O Al Nb", "tags": "0001011010000111101011011110001101000101110000011001111010000110010101112222112111222211111122212211222211112211122221122121221111122111212222111111111111111111111111", "positions_angstrom": [[9.705, 2.914, 5.438], [5.353, 4.503, 6.849], [2.316, 9.972, 5.963], [5.947, 3.78, 10.845], [0.91, 6.389, 7.779], [8.979, 6.009, 12.286], [5.926, 0.123, 11.659], [0.956, 6.766, 6.18], [1.446, 8.573, 11.031], [6.154, 0.969, 8.045], [7.594, 1.298, 5.877], [10.492, 2.656, 8.589], [0.578, 3.699, 7.493], [7.919, 8.67, 10.427], [4.698, 2.664, 11.007], [1.772, 7.337, 10.125], [1.833, 10.01, 10.393], [9.18, 1.547, 6.215], [5.374, 10.104, 10.229], [6.654, 5.392, 6.47], [3.347, 3.319, 11.501], [2.066, 8.995, 13.902], [1.204, 1.643, 8.967], [9.164, 9.837, 12.821], [7.541, 6.275, 12.991], [5.158, 1.514, 12.052], [8.895, 4.356, 12.181], [7.882, 5.614, 7.475], [3.874, 9.891, 6.5], [2.011, 6.292, 8.965], [10.16, 6.426, 13.299], [6.444, 6.307, 10.117], [5.508, 2.968, 6.332], [0.948, 4.097, 11.924], [10.183, 0.298, 5.866], [0.75, 9.684, 6.429], [4.953, 0.424, 5.797], [7.832, 7.167, 9.815], [9.308, 1.839, 7.814], [2.355, 4.573, 11.278], [9.775, 0.108, 10.097], [2.982, 5.826, 12.023], [0.666, 5.363, 5.357], [6.073, 1.426, 6.479], [3.725, 6.947, 6.662], [9.153, 5.271, 6.631], [5.13, 4.514, 8.47], [2.144, 4.851, 9.68], [10.057, 3.367, 11.542], [10.303, 4.247, 6.172], [4.221, 5.457, 6.205], [9.928, 3.345, 9.925], [0.748, 0.137, 9.371], [7.492, 0.489, 11.593], [6.296, 4.77, 9.572], [3.804, 10.355, 8.064], [9.876, 1.954, 12.213], [2.442, 7.147, 5.726], [4.506, 8.368, 6.425], [0.769, 9.697, 8.062], [0.193, 8.203, 5.963], [4.932, 8.849, 14.065], [5.584, 9.493, 12.762], [7.91, 7.113, 8.126], [4.909, 0.551, 9.014], [2.281, 8.536, 12.411], [7.689, 4.542, 8.697], [4.375, 1.952, 9.603], [3.37, 6.848, 8.258], [3.499, 9.682, 14.402], [8.988, 6.392, 10.69], [9.128, 9.535, 11.166], [1.415, 6.363, 22.901], [1.407, 2.361, 21.333], [1.415, 4.886, 21.517], [4.913, 1.109, 22.914], [8.623, 3.37, 17.55], [1.635, 7.609, 19.208], [3.165, 5.212, 23.334], [8.552, 2.192, 19.226], [2.2, 5.316, 14.542], [1.288, 3.638, 17.677], [6.662, 3.772, 21.807], [6.665, -0.039, 23.34], [1.411, 1.106, 22.913], [8.411, 10.14, 21.519], [8.886, 0.868, 14.649], [3.012, 3.424, 19.726], [3.321, 8.875, 19.77], [10.778, 6.117, 19.072], [6.804, 4.488, 13.517], [6.61, 4.746, 17.488], [8.413, 6.362, 22.904], [4.91, 7.61, 21.326], [1.413, 10.141, 21.512], [2.554, 0.695, 15.686], [3.162, 2.403, 23.288], [8.408, 2.362, 21.328], [7.483, 2.586, 13.589], [10.353, 10.108, 17.816], [6.666, 7.652, 23.281], [8.412, 1.111, 22.912], [4.914, 10.137, 21.525], [3.163, 3.771, 21.812], [10.012, 8.676, 19.352], [9.887, 9.366, 16.107], [7.29, 4.406, 15.489], [2.829, 2.444, 15.077], [6.663, 9.024, 21.809], [10.162, 9.027, 21.798], [6.48, -0.04, 17.297], [1.497, 3.758, 15.627], [5.923, 9.099, 15.333], [4.914, 6.357, 22.909], [3.157, 7.655, 23.279], [10.155, 2.407, 23.29], [8.409, 7.612, 21.319], [4.827, 2.429, 19.187], [8.504, 5.928, 17.829], [10.164, 5.217, 23.331], [4.912, 4.886, 21.518], [4.937, 4.614, 13.688], [10.163, 7.658, 23.269], [4.884, 7.299, 19.291], [4.91, 2.358, 21.328], [3.162, 9.023, 21.804], [10.491, 1.147, 19.405], [8.411, 0.471, 18.142], [6.791, 1.563, 16.332], [6.606, 8.678, 19.779], [8.1, 7.574, 19.093], [10.164, -0.037, 23.329], [6.663, 5.211, 23.332], [5.596, 6.21, 16.715], [5.703, 0.697, 18.912], [8.298, 2.573, 15.504], [3.158, -0.04, 23.332], [7.431, 8.444, 17.367], [8.412, 4.89, 21.516], [1.415, 7.612, 21.315], [6.66, 2.403, 23.283], [10.161, 3.774, 21.813], [6.769, 3.277, 19.614], [5.045, 3.588, 17.65], [10.375, 8.472, 11.274], [3.478, 9.89, 18.268], [10.774, 5.599, 16.227], [4.826, 8.634, 17.735], [6.508, 6.125, 19.218], [3.693, 5.801, 13.592], [1.145, 10.321, 14.228], [1.507, 7.889, 14.876], [2.998, 1.024, 19.089], [10.258, 3.149, 15.204], [3.142, 6.414, 18.97], [5.965, 7.841, 16.542], [1.794, 9.138, 17.857], [1.543, 2.248, 19.078], [4.06, 0.339, 16.851], [0.747, 6.374, 14.636], [4.44, 7.342, 14.026], [10.089, 3.615, 19.619], [8.474, 1.202, 12.902], [1.19, 1.114, 17.131], [9.879, 9.983, 14.476], [10.09, 4.907, 17.901]]}, "run_times": ["melt and quench of 2 cells with the learned potential PET-MAD, 64 runs (166 atoms): 2,433 to 7,485 s each on 4 vCPUs (AMD EPYC, Intel Xeon).", "r²SCAN relaxation, 128 runs (166 atoms): 93 to 1,123 s each on 16 vCPUs (AMD EPYC, Intel Xeon).", "HSE06 single point, 4 runs (166 atoms): 483 to 681 s each on 16 vCPUs (AMD EPYC)."]}